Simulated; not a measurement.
{"formula": "Ba2Sc2O5", "space_group": "P4/mmm", "property": "Seebeck coefficient against doping and temperature", "of": {"carriers": "electrons"}, "method": {"name": "Boltzmann equation at a constant relaxation time, on r²SCAN's bands with spin–orbit coupling", "program": "The DFT code and BoltzTraP2 26.3.1", "known_error": "In our only tests with gaps over 1 eV in r²SCAN, on three oxides and TiCoSb, whose gaps reach 2.2 eV, it fell short of all 14 measured coefficients, typically by a third."}, "notes": ["BoltzTraP2 interpolated the bands from 71 k-points that symmetry leaves distinct, and misses further points near the edges by about 2 meV.", "Each mass is that of one parabolic band with as many electrons and the same conductivity or Seebeck coefficient.", "The values without an axis are for grains of all orientations side by side.", "While one sign of carrier conducts, the coefficient depends on how the relaxation time changes with energy, and not on its length. The second set of values has scattering in proportion to the density of states, which in doped crystals missed measurements by more, nearly always falling short, and sometimes had the wrong sign.", "The highest power factor is sought among the dopings of 10¹⁷ to 10²¹ per cm³ that give the coefficient the carriers' own sign, and leave the Fermi level within 0.5 eV of the gap.", "Doping only moves the Fermi level in the static crystal's bands, which is crude at 10²¹ per cm³. Phonon drag and polarons are left out, and whether the crystal can be so doped or so heated isn't calculated.", "The remaining notes are on the crystal's structure and ground state.", "The gap in r²SCAN is typically 20 to 30% too narrow, by our tests."], "caution": "The crystal's structure or ground state is in some doubt; see the notes after the results.", "structure": {"cell": {"a": 4.143, "c": 8.227}, "sites": [["Ba", "1a", 0, 0, 0], ["Ba", "1b", 0, 0, 0.5], ["Sc", "2h", 0.5, 0.5, 0.2389], ["O", "1c", 0.5, 0.5, 0], ["O", "4i", 0, 0.5, 0.2791]], "relaxed_in": "r²SCAN", "starting_structure": "a calculated one from the Alexandria database"}, "values": {"net_doping_per_cm3": [1e+18, 1e+19, 1e+20, 1e+21], "seebeck_coefficient_microvolt_per_K": {"300 K": [-454, -260, -97, -23], "600 K": [-545, -348, -165, -46], "900 K": [-599, -402, -212, -67]}, "seebeck_coefficient_with_scattering_by_density_of_states_microvolt_per_K": {"300 K": [-403, -213, -65, -18], "600 K": [-493, -297, -119, -32], "900 K": [-545, -348, -161, -46]}, "seebeck_coefficient_by_axis_microvolt_per_K": {"a": {"300 K": [-456, -262, -99, -28], "600 K": [-550, -353, -171, -54], "900 K": [-608, -410, -221, -76]}, "c": {"300 K": [-450, -256, -92, 2], "600 K": [-534, -337, -150, -5], "900 K": [-577, -379, -185, -17]}}, "conductivity_over_relaxation_time_1e18_per_ohm_m_s": {"300 K": [0.037, 0.37, 3.6, 27], "600 K": [0.036, 0.35, 3.4, 27], "900 K": [0.034, 0.34, 3.3, 26]}, "conductivity_over_relaxation_time_by_axis_1e18_per_ohm_m_s": {"a": {"300 K": [0.038, 0.38, 3.7, 34], "600 K": [0.037, 0.37, 3.7, 34], "900 K": [0.037, 0.37, 3.6, 33]}, "c": {"300 K": [0.035, 0.35, 3.3, 13], "600 K": [0.032, 0.32, 3.0, 13], "900 K": [0.028, 0.28, 2.6, 12]}}, "fermi_level_above_the_conduction_band_bottom_eV": {"300 K": [-0.07, -0.01, 0.1, 0.42], "600 K": [-0.2, -0.08, 0.07, 0.41], "900 K": [-0.35, -0.17, 0.04, 0.41]}, "conductivity_mass_in_electron_masses": {"300 K": [0.76, 0.76, 0.79, 1.0], "600 K": [0.79, 0.79, 0.82, 1.1], "900 K": [0.84, 0.84, 0.86, 1.1]}, "seebeck_mass_in_electron_masses": {"300 K": [0.74, 0.74, 0.75, 0.78], "600 K": [0.75, 0.75, 0.76, 0.77], "900 K": [0.76, 0.76, 0.76, 0.76]}, "highest_power_factor_over_relaxation_time_1e10_W_per_m_K2_s": {"300 K": 3.5, "600 K": 9.6, "900 K": 17}, "doping_at_that_power_factor_per_cm3": {"300 K": 5e+19, "600 K": 1e+20, "900 K": 3e+20}, "seebeck_coefficient_at_that_power_factor_microvolt_per_K": {"300 K": -134, "600 K": -139, "900 K": -145}, "gap_of_these_bands_eV": 1.92}, "ground_state": {"method": "r²SCAN", "program": "dft", "energy_above_hull_meV_per_atom": 48, "magnetic_order": "none"}, "notes_on_the_results": {"notes": ["The bands have a gap of 1.92 eV, against a gap of 1.92 eV without spin–orbit coupling.", "Within 0.3 eV of their bottom, the conduction bands have minima at M (one valley). Valleys with a barrier of under 15 meV between them count as one.", "The remaining notes are on the crystal's structure and ground state.", "Another structure of this formula, one from the Materials Project in space group Pbam, lies 29 meV per atom below the crystal."]}, "run_times": {"this_property": ["r²SCAN+SOC single point with band energies, 2 runs (9 atoms, 64 k-points): 14 s (bands at 40 k-points) and 17 s (bands at 48 k-points) on 16 vCPUs (Intel Xeon).", "r²SCAN+SOC single point with band energies (9 atoms, 64 k-points, bands at 3 k-points): 15 s on 4 vCPUs (Intel Xeon).", "BoltzTraP2, band interpolation and Boltzmann transport (9 atoms, 5 bands, 71 irreducible k-points): 3 s on 4 vCPUs (Intel Xeon).", "BoltzTraP2, band interpolation and search for valleys (9 atoms, 5 bands, 71 irreducible k-points): 2 s on 4 vCPUs (Intel Xeon).", "Together these used 9.6 vCPU-minutes."]}}